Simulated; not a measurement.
{"step": "HN(CH3)2* → N(CH3)2* + H*", "face": "NbSi₂(10-12)", "about": "Part of a network of reactions for the thermal atomic layer deposition of NbSi2 on itself. The slab was cut from the crystal at rev-vdW-DF2's lattice (a = 4.810, c = 6.607 Å), and is 7.6 Å thick, with its lowest 52% of atoms held and Si outermost. In rev-vdW-DF2 it had the lowest surface energy, by only 1 to 3%, of 24 endings of 6 low-index faces that aren't polar, each in its smallest cell, at chemical potentials midway between those of the film's equilibria with its two neighbouring solids. In rev-vdW-DF2's tests of this slab with Cl, CO and an adatom, a finer k-mesh than the energies' moved an energy of adsorption by up to 0.006 eV (0.5%), a wider cell (where the site was the same) by 0.01 eV (1.0%), and more held layers by 0.03 eV (2.5%), where the percentages are of those energies' mean size.", "method": "Plane-wave PAW DFT in our DFT code. rev-vdW-DF2 made the structures and vibrations, from starts that learned potentials proposed, and r²SCAN+rVV10, optB88-vdW and RPBE are single points on those structures. optB88-vdW is close kin to rev-vdW-DF2, so their agreement shows little, and RPBE has no dispersion, so it binds large fragments too weakly. A star marks what is adsorbed. Each fragment is alone in its cell on a clean face, where a film that grows is crowded and rough. Energies are electronic, with no zero-point energy unless they say so. The slab is Nb27Si60, with its lowest 45 atoms held, in a cell of 1.53 nm² by 25 Å, with a dipole correction. Its k-mesh is 2×2 shifted for structures and 3×3 shifted for energies, which are extrapolated from a Gaussian smearing of 0.2 eV. Each energy had a search for lower electronic states. rev-vdW-DF2's also tested for a magnet, and the other methods have spin only where it found one. Wavenumbers are with the slab held still, so by the reduced mass the stretch of a bond to one of its atoms is too low, by up to about half where that atom is much the lighter. Reactants and products are each at their lowest found, and apart, from runs that aren't among those timed here. Free molecules and solids were relaxed in rev-vdW-DF2 too, in cells and meshes of their own, and each method has one cutoff for them and the slab. Atoms count as bonded within 1.22 times the sum of their covalent radii plus 0.1 Å, and hollows of different stacking aren't told apart.", "search": "The learned potential PET-MAD began 18 scans and 40 guesses with the bonds half made, and refined the lowest, which it also tried at 24 other places. Another learned potential climbed from 32 copies of the lowest tops. DFT tried 4 of the lowest paths, and a lower one may exist. Moves between sites and conformers are taken to be faster than the step. One calculator jumped between all these structures, which is the likely cause of any warning on its trajectory's energy.", "known_errors": ["Against 15 barriers of small molecules on Ru, Rh, Ir and NiAl, derived from measurements (three are those of functionals that match molecular beams, one of them RPBE), the mean absolute error was 0.41 eV (46% of the mean size) in rev-vdW-DF2, 0.50 (55%) in r²SCAN+rVV10, 0.35 (39%) in optB88-vdW and 0.16 (18%) in RPBE. On average rev-vdW-DF2 put the 7 from the gas 0.56 eV (77%) too low, the 5 splittings on the surface 0.29 eV (31%) too low and the 3 recombinations 0.28 eV (22%) too high. In rev-vdW-DF2, 29 differences between them of over 0.2 eV (0.87 on average) were 58% off, and 86% had the right sign. So rev-vdW-DF2 missed our pass mark (0.2 eV and 25%, with differences under 50% off and 85% right in sign). RPBE met it. Trends between faces are barely tested. No measured case had a halogen, a precursor or a large ligand, or was on Mo or a silicide.", "A random 162 steps were searched again on PET-MAD alone, about three times as hard and from another seed. In rev-vdW-DF2 its top was over 0.1 eV lower (about 14% of a typical barrier) in 24, and that much higher in 11. Only 10 of the lower ones were converged saddles that lead to the products, and those were at most 0.5 eV lower.", "As a test of the program alone, VASP made r²SCAN+rVV10 single points on the same structures for 1099 steps of smaller fragments without spin. Its barriers differed from our DFT code's by a mean 0.004 eV (0.6% of their mean size), and by at most 0.03."], "outcome": "The top is a saddle that was converged on DFT's forces, with a negative curvature along its mode. DFT relaxations from its two sides gave the structures before and after it. Those could stop at 0.05 eV/Å, so either may be a shelf and no true minimum.", "top_above_the_reactants_eV": {"rev-vdW-DF2": 0.9, "r²SCAN+rVV10": 0.94, "optB88-vdW": 0.92, "RPBE": 1.1, "range": "0.20 eV, 21% of their mean size (0.04 eV without RPBE)"}, "top_above_the_free_molecule_eV": {"rev-vdW-DF2": -0.27, "r²SCAN+rVV10": -0.33, "optB88-vdW": -0.27, "RPBE": 0.63, "range": "0.96 eV, 256% of their mean size (0.06 eV without RPBE)", "signs": "differ, but only by RPBE's"}, "reaction_energy_eV": {"rev-vdW-DF2": -0.63, "r²SCAN+rVV10": -0.7, "optB88-vdW": -0.62, "RPBE": -0.28, "range": "0.42 eV, 75% of their mean size (0.08 eV without RPBE)", "signs": "agree"}, "rates": {"about": "By transition-state theory, at kT/h over the highest in free energy of the top and the two sides, with no tunnelling, diffusion or count of equivalent paths. Where two fragments meet, a constant is per site, and is to be multiplied by both coverages. The adsorbate's atoms vibrate harmonically on a rigid slab, with imaginary modes and those under 50 cm⁻¹ raised to that, which understates the entropy of what is loosely bound.", "°C": [200, 300, 400], "forward": {"rev-vdW-DF2_zero_point_change_to_the_top_eV": -0.24, "rev-vdW-DF2_prefactor_over_the_top_at_300_°C_per_s": "3.9e+12", "log10_rate_constant_per_s": {"rev-vdW-DF2": [5.5, 6.8, 7.7], "r²SCAN+rVV10": [5.1, 6.5, 7.5], "optB88-vdW": [5.4, 6.7, 7.6], "RPBE": [3.4, 5.0, 6.2], "range": [2.1, 1.8, 1.5], "range_without_RPBE": [0.4, 0.3, 0.2]}}, "backward": {"rev-vdW-DF2_zero_point_change_to_the_top_eV": -0.1, "rev-vdW-DF2_prefactor_over_the_top_at_300_°C_per_s": "6.7e+13", "log10_rate_constant_per_s": {"rev-vdW-DF2": [-1.5, 1.2, 3.2], "r²SCAN+rVV10": [-2.7, 0.3, 2.4], "optB88-vdW": [-1.6, 1.2, 3.1], "RPBE": [0.0, 2.5, 4.3], "range": [2.7, 2.2, 1.9], "range_without_RPBE": [1.2, 0.9, 0.8]}}, "from_the_gas": {"about": "Of an ideal gas that is trapped at every collision, and then either leaves or takes this step, on 15 sites a nm².", "collisions_per_site_and_s_at_10_Pa": [12000.0, 11000.0, 10000.0], "log10_chance_per_collision": {"rev-vdW-DF2": [-0.2, -0.6, -0.9], "r²SCAN+rVV10": [-0.1, -0.3, -0.6], "optB88-vdW": [-0.2, -0.6, -0.9], "RPBE": [-9.4, -8.4, -7.6], "range": [9.3, 8.1, 7.0], "range_without_RPBE": [0.1, 0.3, 0.3]}}}, "in_rev-vdW-DF2": {"apart": {"HN(CH3)2*": "N to 1 Si", "N(CH3)2*": "N to 1 Nb and 1 Si", "H*": "H to 1 Nb and 1 Si"}, "along_the_path": {"before": {"eV_against_the_top_on_the_structures_mesh": -0.87, "parting_N5–H6_Å": 1.04, "bonded": "N to 1 Si"}, "top": {"eV_against_the_top_on_the_structures_mesh": 0.0, "parting_N5–H6_Å": 1.6, "bonded": "N to 1 Si; H to 1 Si"}, "after": {"eV_against_the_top_on_the_structures_mesh": -0.94, "parting_N5–H6_Å": 3.44, "bonded": "N to 1 Si; H to 1 Nb and 1 Si"}}, "at_the_top": {"bonds_to_the_slab_Å": {"N5–Si(s)": [1.84], "H6–Si(s)": [1.71]}, "own_bonds_Å": {"C1–N5": 1.47, "N5–C7": 1.47}, "bader_charge_e": -0.71, "bader_charges_e": {"C1": 0.31, "N5": -1.27, "C7": 0.31}, "work_function_eV": {"clean": 4.98, "with_it": 4.41}, "largest_move_of_a_slab_atom_Å": 0.11, "wavenumbers_cm-1": "1014i 63 96 121 160 200 254 263 367 497 747 889 1018 1060 1097 1128 1169 1206 1382 1400 1410 1421 1427 1445 2892 2906 2953 2971 2980 2994", "structure_Å": "C1 0.00 0.00 2.25; H2 -0.68 0.81 2.57; H3 0.85 0.45 1.71; H4 0.39 -0.52 3.14; N5 -0.69 -0.97 1.38; H6 0.31 -2.18 1.06; C7 -1.80 -1.63 2.08; H8 -1.45 -2.03 3.04; H9 -2.19 -2.46 1.47; H10 -2.63 -0.92 2.26; Si(s) -0.88 -0.52 -0.39; Si(s) 0.45 -3.51 -0.01"}}, "notes": ["No barrier was sought between the gas and its adsorbed state."], "run_times": ["a search for a fragment's poses with the learned potential PET-MAD (97 atoms): 482 s on 16 vCPUs (Intel Xeon).", "a search for a step's saddles with the learned potential PET-MAD (97 atoms): 2,022 s on 16 vCPUs (Intel Xeon).", "rev-vdW-DF2 search for a saddle and its ends in our DFT code, with the learned potential PET-MAD choosing the steps, 2 runs (97 atoms): 587 to 1,082 s each on 16 vCPUs (Intel Xeon).", "rev-vdW-DF2 relaxation of a slab in our DFT code (87 atoms): 33 s on 16 vCPUs (AMD EPYC).", "rev-vdW-DF2 single point on a slab in our DFT code, with a search for lower electronic states, 3 runs (87 to 97 atoms): 16 to 368 s each on 16 vCPUs (AMD EPYC, Intel Xeon).", "r²SCAN+rVV10 single point on a slab in our DFT code, with a search for lower electronic states, 2 runs (87 to 97 atoms): 89 to 272 s each on 16 vCPUs (AMD EPYC, Intel Xeon).", "optB88-vdW single point on a slab in our DFT code, with a search for lower electronic states, 2 runs (87 to 97 atoms): 48 to 111 s each on 16 vCPUs (AMD EPYC, Intel Xeon).", "RPBE single point on a slab in our DFT code, with a search for lower electronic states, 2 runs (87 to 97 atoms): 24 to 69 s each on 16 vCPUs (AMD EPYC, Intel Xeon).", "searches for saddles and their ends with a learned potential, and not DFT (97 atoms): 19 s on one shared H100.", "rev-vdW-DF2 force constants of an adsorbate by finite differences in our DFT code, 2 runs (97 atoms): 461 to 492 s each on 16 vCPUs (AMD EPYC)."]}